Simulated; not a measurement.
{"formula": "Sc2HfZn", "space_group": "P4/mmm", "property": "magnetic moments under pressure", "method": {"name": "r²SCAN, from cells of slightly less and more volume with the shape and atoms relaxed, at 0 K", "program": "dft", "known_error": "In our tests of r²SCAN on three strongly magnetic metals, the net moment's fall with pressure was within 12% of the measured one in two of them, but three times too small in YFe₂, and in 29 crystals whose d ln m/d ln V was 1 or more, another meta-GGA found no magnetic order in half, and typically differed by a factor of two in the rest."}, "notes": ["The values leave out spin–orbit coupling."], "caution": "The crystal's structure or ground state is in some doubt; see the notes after the results.", "values": {"log_moment_slope_with_log_volume": 6.92, "hydrostatic_bulk_modulus_GPa": 79.7}, "structure": {"cell": {"a": 3.212, "c": 8.107}, "sites": [["Sc", "2g", 0, 0, 0.2756], ["Hf", "1c", 0.5, 0.5, 0], ["Zn", "1d", 0.5, 0.5, 0.5]], "relaxed_in": "r²SCAN", "starting_structure": "a calculated one from the Alexandria database"}, "ground_state": {"method": "r²SCAN", "program": "dft", "energy_above_hull_meV_per_atom": 52, "magnetic_order": "antiferromagnetic", "kind_of_order_is_decided_in_this_method": false}, "notes_on_the_results": {"notes": ["With 2% less and more volume (steps of 0.02 in ln V), and the shape and atoms relaxed, in the same magnetic order, the pressure changes by +1.65 and −1.54 GPa, which is a bulk modulus of 79.7 GPa. Each 1% of volume changes a by 0.33% and c by 0.34%.", "The integral of the spin density's size, which is 0.08 μB per atom, changes by −15.29% when squeezed and by +12.40% when stretched, so d ln m/d ln V is 6.92.", "The remaining notes are on the crystal's structure and ground state.", "The magnetic order is undecided, since the lowest states are too close to rank with confidence. Only some starts reach its moments, and DFT often gives such a metal moments that the real one lacks, so this one's may not be real."]}, "run_times": {"this_property": ["r²SCAN relaxation in a fixed cell, 5 runs (8 atoms, 512 k-points, spin-polarised): from 18 s (2 steps) to 58 s (3 steps) on 16 vCPUs (AMD EPYC), summing to 2.4 min."]}}